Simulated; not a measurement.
{"formula": "La2Pd3Cu2", "space_group": "Cmcm", "property": "Bader charges", "method": {"name": "r²SCAN, with Bader's analysis of the density", "program": "our DFT code", "known_error": "In our tests on over 100 crystals, our DFT code's and VASP's mean charges of an element differed by 0.01 e in the median, and by about 0.3 e at most, in perchlorates, where our DFT code's match a calculation with all the electrons."}, "notes": ["Sites are numbered by element in the order of the structure's list, and are given only where an element's atoms differ by 0.05 e or more.", "A Bader charge is not an oxidation state: in a salt it's usually smaller, and in an alloy it also counts how the atoms share the space.", "Our own script averages the atoms' charges, and gives any maximum of the density on a bond between two like atoms of a non-metal or metalloid to those atoms.", "Electrons between the atoms, as in an electride, count as an atom's unless the density has a maximum there."], "structure": {"cell": {"a": 4.134, "b": 18.92, "c": 7.25}, "sites": [["La", "4c", 0, 0.0667, 0.25], ["La", "4c", 0, 0.8406, 0.25], ["Pd", "4c", 0, 0.2218, 0.25], ["Pd", "8f", 0, 0.4342, 0.0606], ["Cu", "8f", 0, 0.3023, 0.5537]], "relaxed_in": "r²SCAN", "starting_structure": "a calculated one from the Alexandria database"}, "values": {"mean_charges_e": {"La": 1.54, "Pd": -0.91, "Cu": -0.18}, "charges_of_unlike_sites_e": {"La1": 1.58, "La2": 1.5, "Pd1": -0.79, "Pd2": -0.97}, "mean_basin_volumes_Å3": {"La": 21.5, "Pd": 22.8, "Cu": 15.1}}, "ground_state": {"method": "r²SCAN", "program": "our DFT code", "energy_above_hull_meV_per_atom": 58, "magnetic_order": "none"}, "run_times": {"this_property": ["Our DFT code, r²SCAN single point with Bader charges (14 atoms, 360 k-points): 15 s on 16 vCPUs (AMD EPYC)."]}}